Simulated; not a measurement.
{"title": "C in place of As, by its depth in InAs(001)-β2(2×4)", "sort": "surface segregation", "process": "epitaxy on InAs from the vapour, or its doping, pretreatment or contamination", "equation": "C (deep) + As (shallow) → C (shallow) + As (deep)", "surface": "InAs(001)-β2(2×4): two As dimers on top and one in a trench. It is clean.", "series": [{"series": "surface segregation, as the crystal changes (dopant: C; its sublattice: anion sites; face: (001)-β2(2×4); cover: none)", "what_changes": "the crystal", "here": "InAs"}, {"series": "surface segregation, as the face changes (dopant: C; its sublattice: anion sites; crystal: InAs; cover: none)", "what_changes": "the face", "here": "(001)-β2(2×4)"}, {"series": "surface segregation, as the dopant changes (its sublattice: anion sites; crystal: InAs; face: (001)-β2(2×4); cover: none)", "what_changes": "the dopant", "here": "C"}], "method": {"slab": "The slab has 11 atomic layers, and was built at the bulk's r²SCAN+rVV10 lattice constants. Its lowest two layers are held, as is the underside's ending of H on three dangling bonds in four. The top's reconstruction and cover were chosen, and weren't tested against others. The dopant was relaxed from the lattice's sites. No other form, such as an interstitial, was searched for. For this record DFT relaxed all but the 56 held atoms of the slab's 188 (In₇₆As₈₇CH₂₄), in a periodic cell of 17.20 by 17.20 Å at 90° (2.96 nm²) that is 30 Å high.", "dft": "Plane-wave PAW DFT in our DFT code, with a cutoff of 510 eV (around which the plane waves fade out), the single k-point (0.25, 0.25), Gaussian smearing of 0.02 eV and a dipole correction. Structures were converged on r²SCAN+rVV10's own forces, to 0.03 eV/Å unless a doubt says otherwise, by our optimiser, in which a learned potential only chooses the next point. Each energy is then a single point with a search for lower electronic states, magnetic ones included. The values in HSE06-D3(BJ), rev-vdW-DF2 and RPBE are such single points on r²SCAN+rVV10's structures, and not those methods' own minima or saddles. RPBE has no dispersion term, so can put a state that dispersion binds, as it does a large adsorbed molecule, far too high.", "search": "Each slab was relaxed by DFT from the built lattice, with no search for rebuilt forms, so a lower form may exist.", "warnings": "The optimiser's points go through the program's interface for dynamics, which can warn of a trajectory's energy whenever the search jumps to an unrelated structure. A real change of electronic state at a given structure shows against its single point, and is then listed as a doubt."}, "known_errors": ["This sort of step missed our check against measurements. Against 6 measured segregation enthalpies on Si(001) and Ge(001), r²SCAN+rVV10 was off by 0.29 eV on average (53% of their mean size), and too low in 4. On the same structures the error was 0.30 eV (53%) in HSE06-D3(BJ), 0.26 eV (47%) in rev-vdW-DF2, 0.28 eV (51%) in RPBE. Of 9 differences over 0.3 eV between those cases, r²SCAN+rVV10 had the right sign in 8, and was off by 0.39 eV (72%) on average. The references are all one laboratory's, from growth that may not have reached equilibrium, and no compound was checked.", "On our structures, mostly of non-metals, VASP's single points repeated 133 of r²SCAN+rVV10's barriers to 0.008 eV on average (1% of their mean size), and 159 reaction energies to 0.012 eV (1%). A finer k-mesh moved such values by under 0.01 eV on average (under 1%), and by 0.17 eV at most.", "Segregation energies can depend more on the k-mesh than that average, where the dopant gives a carrier. A dopant can also give its carrier to the surface's own states, and its energy then needn't have levelled off by the deep reference's layer.", "Energies are electronic ones, extrapolated to no smearing, with no zero-point, thermal or entropy terms and no spin–orbit coupling. They hold for this slab and coverage, and the slab's size wasn't varied for this case."], "doubts": ["Some of these results are doubtful; see the notes after them."], "values": [{"quantity": "segregation energy to the top atomic layer", "definition": "The neutral slab's energy with the C atom there, less that with it in the seventh atomic layer, so it's negative where the shallower site is favoured. There is one C atom to 296 Å² of the face, so neither state is the dilute bulk's. Where a layer has several such sites, the lowest counts. A state whose carrier was spread out was also relaxed from the structure and moments of one in which it's trapped.", "eV": {"r²SCAN+rVV10": -0.06, "HSE06-D3(BJ)": -0.31, "rev-vdW-DF2": 0.15, "RPBE": 0.06}, "agreement": "The slab's 3 methods with dispersion disagree on the sign, and span 0.46 eV. RPBE, without dispersion, has the opposite sign to r²SCAN+rVV10."}, {"quantity": "segregation energy to the third atomic layer (a fourfold site)", "definition": "As for the value before, at this site.", "eV": {"r²SCAN+rVV10": -0.28, "HSE06-D3(BJ)": -0.47, "rev-vdW-DF2": -0.09, "RPBE": -0.22}, "agreement": "The slab's 3 methods with dispersion agree on the sign, and span 0.38 eV, or 136% of r²SCAN+rVV10's value. RPBE, without dispersion, has the same sign as r²SCAN+rVV10."}, {"quantity": "segregation energy to the third atomic layer (a threefold site next to one anion)", "definition": "As for the value before, at this site.", "eV": {"r²SCAN+rVV10": -0.06, "HSE06-D3(BJ)": -0.25, "rev-vdW-DF2": 0.13, "RPBE": -0.02}, "agreement": "The slab's 3 methods with dispersion disagree on the sign, and span 0.38 eV."}, {"quantity": "segregation energy to the fifth atomic layer", "definition": "As for the value before, at this site.", "eV": {"r²SCAN+rVV10": -0.15, "HSE06-D3(BJ)": -0.29, "rev-vdW-DF2": 0.01, "RPBE": -0.06}, "agreement": "The slab's 3 methods with dispersion lie on both sides of zero, and span 0.30 eV, or 200% of r²SCAN+rVV10's value. RPBE, without dispersion, has the same sign as r²SCAN+rVV10."}], "notes": ["HSE06-D3(BJ)'s values are less sure, since the program warned of the state “C in the seventh atomic layer” (gap may close)."], "states": {"about": "All of these are r²SCAN+rVV10's, unless a key names another method. An atom's number is its place in the cell, and a bonded neighbour is any atom within about 1.3 times the sum of the covalent radii, which at a saddle can be a mere contact. Bader's charges are left out where their basins were doubtful, and on a slab with covalent bonds between like atoms, where their signs can mislead. Löwdin's are on another scale, and are too positive by the electrons that their orbitals miss, as their mean shows. Atoms' moments are Hirshfeld's. A slab's gap and edges are those of the whole thin slab at its k-points, surface states and underside included, so they aren't the material's own. Those points omit Γ, so they can overstate even the slab's gap, and serve only to compare states. The dipole is the whole cell's, and is positive where its positive end is on top.", "each": [{"state": "C in the top atomic layer", "formula": "In₇₆As₈₇CH₂₄", "forms_relaxed_by_dft": 2, "bonded_neighbours_Å": {"C6": "As4 1.90, In17 2.15, In16 2.22"}, "loewdin_charges_e": {"C6": -0.64, "mean of all atoms": 0.02}, "moments_muB": {"cell": 1.0, "C6": 0.55}, "gap_eV": {"r²SCAN+rVV10": 0.94, "HSE06-D3(BJ)": 1.27}, "band_edges_from_the_vacuum_eV": {"r²SCAN+rVV10": {"highest_filled": -5.16, "lowest_empty": -4.22}, "HSE06-D3(BJ)": {"highest_filled": -5.32, "lowest_empty": -4.05}}, "dipole_e_Å": -0.52, "positions_Å": "As4 8.56 7.90 22.11; C6 8.51 9.66 21.42; In16 6.55 10.45 20.73; In17 10.15 10.56 20.35"}, {"state": "C in the third atomic layer (a fourfold site)", "formula": "In₇₆As₈₇CH₂₄", "forms_relaxed_by_dft": 4, "bonded_neighbours_Å": {"C31": "In48 2.17, In17 2.19, In14 2.20, In47 2.26"}, "loewdin_charges_e": {"C31": -0.86, "mean of all atoms": 0.02}, "moments_muB": {"cell": 1.0, "As32": 0.52}, "gap_eV": {"r²SCAN+rVV10": 0.52, "HSE06-D3(BJ)": 0.89}, "band_edges_from_the_vacuum_eV": {"r²SCAN+rVV10": {"highest_filled": -5.34, "lowest_empty": -4.82}, "HSE06-D3(BJ)": {"highest_filled": -5.52, "lowest_empty": -4.63}}, "dipole_e_Å": -0.71, "positions_Å": "In14 10.30 6.87 20.09; In17 10.27 10.32 20.14; C31 10.75 8.62 18.84; In47 8.92 8.61 17.52; In48 12.61 8.72 17.71"}, {"state": "C in the third atomic layer (a threefold site next to one anion)", "formula": "In₇₆As₈₇CH₂₄", "forms_relaxed_by_dft": 2, "bonded_neighbours_Å": {"C32": "As36 1.90, In48 2.19, In45 2.19"}, "loewdin_charges_e": {"C32": -0.64, "mean of all atoms": 0.02}, "moments_muB": {"cell": 1.0, "C32": 0.55}, "gap_eV": {"r²SCAN+rVV10": 0.81, "HSE06-D3(BJ)": 1.12}, "band_edges_from_the_vacuum_eV": {"r²SCAN+rVV10": {"highest_filled": -5.04, "lowest_empty": -4.23}, "HSE06-D3(BJ)": {"highest_filled": -5.19, "lowest_empty": -4.07}}, "dipole_e_Å": -0.55, "positions_Å": "C32 15.15 9.63 18.42; As36 15.14 11.38 19.17; In45 16.97 8.79 17.55; In48 13.32 8.78 17.57"}, {"state": "C in the fifth atomic layer", "formula": "In₇₆As₈₇CH₂₄", "forms_relaxed_by_dft": 4, "bonded_neighbours_Å": {"C64": "In79 2.19, In48 2.21, In52 2.22, In80 2.23"}, "loewdin_charges_e": {"C64": -0.83, "mean of all atoms": 0.02}, "moments_muB": {"cell": 1.0, "As36": 0.48, "As32": 0.13}, "gap_eV": {"r²SCAN+rVV10": 0.36, "HSE06-D3(BJ)": 0.72}, "band_edges_from_the_vacuum_eV": {"r²SCAN+rVV10": {"highest_filled": -5.21, "lowest_empty": -4.85}, "HSE06-D3(BJ)": {"highest_filled": -5.38, "lowest_empty": -4.66}}, "dipole_e_Å": -0.5, "positions_Å": "In48 13.13 9.01 17.25; In52 12.94 12.52 17.34; C64 12.93 10.78 15.95; In79 11.13 10.76 14.70; In80 14.79 10.83 14.72"}, {"state": "C in the seventh atomic layer", "formula": "In₇₆As₈₇CH₂₄", "forms_relaxed_by_dft": 6, "bonded_neighbours_Å": {"C90": "In107 2.22, In74 2.22, In70 2.22, In106 2.23"}, "loewdin_charges_e": {"C90": -0.82, "mean of all atoms": 0.02}, "moments_muB": {"cell": 1.0}, "gap_eV": {"r²SCAN+rVV10": 0.02, "HSE06-D3(BJ)": 0.05}, "dipole_e_Å": -0.92, "positions_Å": "In70 6.52 2.52 14.28; In74 6.52 6.09 14.28; C90 6.52 4.31 12.95; In106 4.68 4.32 11.69; In107 8.38 4.31 11.74"}]}, "notes_on_the_results": {"doubts": ["In the deep reference the dopant's carrier is spread out, while with the dopant in some shallower sites it's trapped on one other atom. Those values include that trapping, which a hybrid tends to favour.", "In at least one state a carrier lies partly on the slab's held underside, so the energies may differ from a thick crystal's."]}, "run_times": ["r²SCAN+rVV10 relaxation in our DFT code, with the learned potential PET-MAD choosing the steps, 21 runs (188 atoms): 1,635 to 5,787 s each on 32 vCPUs (AMD EPYC, Intel Xeon).", "r²SCAN+rVV10 single point in our DFT code, with a search for lower electronic states, 35 runs (188 atoms): 305 to 1,316 s each on 32 vCPUs (AMD EPYC, Intel Xeon).", "a run of our DFT code that needed more memory, 14 runs (188 atoms): 671 to 8,286 s each on 32 vCPUs (AMD EPYC, Intel Xeon).", "r²SCAN+rVV10 relaxation in our DFT code, with the learned potential PET-MAD choosing the steps, 14 runs (188 atoms): 1,489 to 3,835 s each on 60 vCPUs (AMD EPYC, Intel Xeon).", "rev-vdW-DF2 single point in our DFT code, with a search for lower electronic states, 5 runs (188 atoms): 588 to 1,104 s each on 32 vCPUs (Intel Xeon).", "RPBE single point in our DFT code, with a search for lower electronic states, 5 runs (188 atoms): 325 to 1,151 s each on 32 vCPUs (AMD EPYC, Intel Xeon).", "HSE06-D3(BJ) single point in our DFT code, with a search for lower electronic states, 5 runs (188 atoms): 72 to 110 s each on one H100."]}